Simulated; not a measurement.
{"formula": "ZnHfF6", "space_group": "Fm-3m", "property": "band gap", "method": {"name": "HSE06, without phonons or spin–orbit coupling, but for the values that name the coupling", "program": "dft"}, "notes": ["The change that spin–orbit coupling makes to the gap is from HSE06 made self-consistent with it."], "structure": {"cell": {"a": 8.029}, "sites": [["Zn", "4a", 0, 0, 0], ["Hf", "4b", 0.5, 0.5, 0.5], ["F", "24e", 0.251, 0, 0]], "relaxed_in": "r²SCAN", "starting_structure": "a calculated one from the Open Quantum Materials Database"}, "values": {"band_gap_eV": 8.64, "gap_type": "indirect", "valence_top_at": "L", "conduction_bottom_at": "Γ", "least_direct_gap_eV": 9.19, "least_direct_gap_at": "Γ", "band_gap_with_spin_orbit_eV": 8.57, "least_direct_gap_with_spin_orbit_eV": 9.18}, "ground_state": {"method": "r²SCAN", "program": "dft", "energy_above_hull_meV_per_atom": 14, "band_gap_eV": 6.89, "band_gap_with_spin_orbit_eV": 6.83, "magnetic_order": "none"}, "notes_on_the_results": {"on_the_method": {"known_error": "In our tests on 19 halides to which it gave over 6 eV, HSE06 was 2 eV narrower than the measured gap on average."}}, "run_times": {"this_property": ["HSE06 single point with band energies, 2 runs (8 atoms): 9 s (3×3×3 k-mesh, bands at 1 k-point) and 13 s (4×4×4 k-mesh, bands at 2 k-points) on 16 vCPUs (AMD EPYC).", "HSE06+SOC single point with band energies (8 atoms, 3×3×3 k-mesh, bands at 1 k-point): 34 s on 16 vCPUs (AMD EPYC).", "Together these used 15 vCPU-minutes."]}}